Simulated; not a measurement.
{"formula": "Ca3CdBr8", "space_group": "R-3m", "property": "spin–orbit splittings at the band edges", "method": {"name": "r²SCAN with spin–orbit coupling", "program": "dft", "known_error": "In our tests on 11 semiconductors with no atom heavier than tellurium, r²SCAN's split-off energies were typically 5% under the measured ones (in Carrier and Wei, arXiv:cond-mat/0403409), while its gaps are usually too narrow, and its spin splittings have had only one test against measurement (Sakano et al., arXiv:1205.3005)."}, "notes": ["The bands, and so the gap, were made self-consistent with spin–orbit coupling, with no atom moved.", "The crystal has an inversion, which with time reversal keeps every level twofold, so no band's spins are split.", "The remaining notes are on the crystal's structure and ground state.", "The gap of a halide in r²SCAN+rVV10 is typically 25 to 35% too narrow, by our tests."], "structure": {"cell": {"a": 4.154, "c": 75.154}, "sites": [["Ca", "3a", 0, 0, 0], ["Ca", "6c", 0, 0, 0.4177], ["Cd", "3b", 0, 0, 0.5], ["Br", "6c", 0, 0, 0.0631], ["Br", "6c", 0, 0, 0.147], ["Br", "6c", 0, 0, 0.2278], ["Br", "6c", 0, 0, 0.3121]], "relaxed_in": "r²SCAN+rVV10", "starting_structure": "a calculated one, made by putting other elements into a structure from the Materials Project or the Crystallography Open Database and relaxing it with the learned potential PET-OMat"}, "values": {"r²SCAN_gap_without_the_coupling_eV": 3.67, "r²SCAN_gap_with_the_coupling_eV": 3.59, "valence_top_at": "Γ", "conduction_bottom_at": "Γ", "valence_spin_splitting_meV": 0, "valence_spin_splitting_coefficient_α_eV_Å": 0, "conduction_spin_splitting_meV": 0, "conduction_spin_splitting_coefficient_α_eV_Å": 0}, "ground_state": {"method": "r²SCAN+rVV10", "program": "dft", "energy_above_hull_meV_per_atom": 8, "magnetic_order": "none"}, "notes_on_the_results": {"notes": ["Without the coupling, neither edge is a threefold level that lies clear of the other bands, so no split-off energy is given."]}, "run_times": {"this_property": ["r²SCAN single point, 2 runs (12 atoms): 13 s (49 k-points) and 17 s (121 k-points) on 4 vCPUs (Intel Xeon).", "r²SCAN single point with band energies, 2 runs (12 atoms, 49 k-points): 14 s (bands at 6 k-points) and 28 s (bands at 29 k-points) on 4 vCPUs (Intel Xeon).", "r²SCAN+SOC single point with band energies (12 atoms, 49 k-points, with a search for the band edges over many further k-points): 19 s on 16 vCPUs (Intel Xeon).", "Together these used 9.9 vCPU-minutes."]}}